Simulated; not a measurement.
{"formula": "BaSrHf2O6", "space_group": "I-42m", "property": "surface energy and band edges", "of": {"face": "(1 1 0)", "terminations": ["BaSrO2, with O at 1.75 Å beneath it as cut", "O, with Hf2O2 at 0.31 Å beneath it as cut"]}, "method": {"name": "r²SCAN on a slab, with HSE06 for the band edges that are marked so", "program": "dft", "known_error": "In our tests on ten faces, ionisation energies were on average 0.4 eV off in HSE06 and 0.8 in r²SCAN, and up to 1.1 and 1.7 too low (MgO), and seven faces' affinities 0.3 and 0.4 eV off on average, and up to 0.9 and 1.2; the surface energy is untested."}, "notes": ["The band edges are the crystal's own, and leave out the face's states in the gap, which either side may hold.", "The slab's two sides differ, so its energy and stress are their means, and any pair of numbers is in the order of the terminations.", "The slab is bare and stoichiometric. A learned potential (PET-OMat) chose its cut and starting positions, from which r²SCAN relaxed it, with its middle held. A reconstruction may have been missed.", "The values leave out spin–orbit coupling.", "The remaining notes are on the crystal's structure and ground state.", "The gap in r²SCAN is typically 20 to 30% too narrow, by our tests."], "values": {"mean_surface_energy_J_per_m2": 1.23, "ionisation_energy_eV": [4.17, 5.89], "electron_affinity_eV": [-0.33, 1.4], "ionisation_energy_hse06_eV": [4.85, 6.47], "electron_affinity_hse06_eV": [-0.65, 0.97], "filled_surface_states_above_valence_top_eV": 0.76, "mean_tensile_surface_stress_averaged_over_directions_N_per_m": 1.8, "outer_atoms_move_out_from_slab_middle_A": [{"Ba": -0.03, "Sr": -0.26, "O": -0.01}, {"O": -0.12}]}, "structure": {"cell": {"a": 5.824, "c": 8.34}, "sites": [["Ba", "2a", 0, 0, 0], ["Sr", "2b", 0, 0, 0.5], ["Hf", "4d", 0, 0.5, 0.25], ["O", "4c", 0, 0.5, 0], ["O", "8i", 0.212, 0.212, 0.2595]], "relaxed_in": "r²SCAN", "starting_structure": "a calculated one from the Alexandria database", "slab": {"atoms": 50, "thickness_A": 20.6, "surface_cell": {"a": 5.86, "b": 5.86, "gamma": 90.7}}}, "ground_state": {"method": "r²SCAN", "program": "dft", "energy_above_hull_meV_per_atom": 14, "magnetic_order": "none"}, "notes_on_the_results": {"notes": ["The slab's lowest empty level lies 0.9 eV below the crystal's conduction band. It isn't counted as a state of the face, since it is bound by under 0.7 eV, if at all, and so probably spreads into the vacuum.", "The cut breaks 11.6 Ba–O (2.78 to 3.11 Å), 8.7 Sr–O (2.66 to 2.91 Å) and 5.8 Hf–O (2.08 Å) bonds per nm², besides 2.9 Sr–O (3.21 Å) contacts, for the two new faces together."]}, "run_times": {"this_property": ["The learned potential PET-OMat, first guess at the structure, which DFT may not use (10 atoms): 9 s on 4 vCPUs (AMD EPYC).", "The learned potential PET-OMat, screening and relaxations of candidate slabs, 3 runs (at most 128 atoms): from 50 s (1 face) to 6.0 min (12 faces) on 16 vCPUs, summing to 8.1 min.", "r²SCAN single point, 7 runs (cell with vacuum): from 19 s (50 atoms, 16 k-points) to 73 s (100 atoms, 8 k-points) on 16 vCPUs (AMD EPYC), summing to 3.9 min.", "r²SCAN single point, 7 runs: from 12 s (10 atoms, 96 k-points) to 46 s (30 atoms, 16 k-points, cell with vacuum) on 4 vCPUs (AMD EPYC), summing to 3.3 min.", "r²SCAN relaxation in a fixed cell, 6 runs (cell with vacuum): from 17 s (30 atoms, 9 k-points, 6 steps) to 88 s (100 atoms, 6 k-points, 7 steps) on 16 vCPUs (AMD EPYC), summing to 4.3 min.", "r²SCAN single point with band energies, 3 runs (cell with vacuum): from 47 s (50 atoms, 16 k-points, bands at 24 k-points) to 3.8 min (100 atoms, 8 k-points, bands at 18 k-points) on 16 vCPUs (AMD EPYC), summing to 5.7 min.", "r²SCAN single point with band energies (10 atoms, 75 k-points, bands at 1 k-point): 7 s on 4 vCPUs (AMD EPYC).", "HSE06 single point with band energies (10 atoms, 75 k-points, bands at 3 k-points): 16 s on 16 vCPUs (AMD EPYC).", "HSE06 single point, 3 runs (cell with vacuum): from 41 s (30 atoms, 9 k-points) to 2.9 min (60 atoms, 6 k-points) on 16 vCPUs (AMD EPYC), summing to 4.4 min.", "Together these used 7.3 vCPU-hours.", "These runs were for 3 cuts of its faces together."]}}